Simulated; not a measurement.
{"what": "The passage of one Cr atom through monolayer 1H-MoS₂ with two neighbouring empty S columns.", "series": ["Metals through monolayer 1H-MoS₂ with two neighbouring empty S columns (the metal changes)", "Cr through openings in monolayer 1H-MoS₂ (the opening changes)"], "method": "Plane-wave PAW DFT in our DFT code, with a smooth cutoff about 480 eV, Gaussian smearing of 0.01 eV, a dipole correction and a search for lower electronic states at each minimum and top. Structures, and every value that names no other method, are from r²SCAN+rVV10 on Γ alone, at its own lattice constant. The values of HSE06+rVV10, rev-vdW-DF2, RPBE are single points at those structures, and not their own minima or saddles. HSE06's rVV10 has our DFT code's own fitted damping. RPBE has no dispersion. Each value under energies includes the change that r²SCAN+rVV10 gave on a Γ-centred 3×3 k-mesh. The periodic cell is neutral, with one guest, and the sheet free-standing, with no substrate, metal film or field. Energies are static, with no zero-point or thermal terms, and with collinear spin and no spin–orbit coupling.", "search": "The learned potential PET-MAD-S 1.6 proposed the structures: it dropped the atom on up to ten spots of each face (or of one, where they're alike) and put it at 16 random places in the sheet, all within 3.0 Å of the defect's middle, and relaxed 14 ways through, of which 3 had their minima relaxed in DFT. The minima and tops given here were then relaxed in r²SCAN+rVV10, with every atom free and the cell fixed, the tops by a climbing elastic band. The atom was also dropped into the widest channel, and straight over the potential's best landing, in r²SCAN+rVV10 itself. The path is the lowest over all those hops, which may be joined through copies by symmetry. Hops that looked far lower than the highest weren't climbed. No path was tried on which the atom stays behind in place of one of the sheet's, so a lower route may exist. The landings and the path were chosen on the coarser k-mesh. In choosing the deepest minimum, one more within 0.15 eV of the lowest was also compared on the finer one.", "lab_check": "The barriers are unchecked, as we found no measured one for a metal's passage through a known opening. Against related measurements, mostly on supported sheets or bulk crystals, r²SCAN+rVV10 missed two of our marks. Taking a top under the free atom's energy plus 0.3 eV as passable, it gave 4 of 5 reported outcomes (3 of them inferred with DFT's help), but not the only one that was blocked, Au at bilayer silica. For K on graphene it gave a binding 46% (0.46 eV) stronger, and a height just over 7% lower, than those on graphite, against marks of 25% and 7%. It met our marks on 6 bond lengths in graphene's holes (1.2% off on average; 4 are EXAFS fits of N-doped carbon powders) and on adatoms' sites and magnetism (5 of 6 right, but not Co's site).", "known_errors": "The search can miss a lower path or minimum. A second one, with other random starts and twice the effort, moved 5 of 58 random cases' barriers by over 0.1 eV: one down by 0.4 eV (53%), and four up by 8 to 14%. Another learned potential led DFT to a barrier over 0.1 eV lower in 2 of 27 (by 4 to 5%), and to such a deeper minimum in 1 of 28 (by 7% of its binding). Cells about twice as large moved 10 barriers by 0.05 eV on average (1.5% of their mean, but 45% of the smallest), and their binding energies by up to 7%, though the cases that depend most on the k-mesh weren't among them. In 4 cases VASP, on the same structures, differed by up to 0.02 eV in the barrier (at most 8%) and up to 0.13 eV in the binding energy (29% of that one).", "definitions": "A minimum counts if the guest has pulled none of the sheet's atoms from its place and lies within 3.8 Å of the defect's axis, or else only where no other was found. A landing is the lowest such one that an atom dropped from that side relaxed into, which can lie within the sheet, or at which the proposed paths stopped at over 2.1 Å from the middle on that side, if the way from there has the same top. A barrier is the path's top over that landing, so it leaves out the energy to get away again afterwards. The binding energy is the free atom's and the empty sheet's, less that of the deepest minimum that counts, which needn't lie on the path. A height is over the sheet's middle plane, as that lies about the atom. The solid metal is antiferromagnetic bcc Cr.", "empty_sheet": {"cell": "Mo27S50", "unstrained_lattice_constant_A": 3.172, "faces_are_alike": true, "widest_straight_channel_radius_to_the_nuclei_A": 1.66, "cell_moment_muB": {"r²SCAN+rVV10": 0.0, "HSE06+rVV10": 0.0, "rev-vdW-DF2": 0.0, "RPBE": 0.0}, "highest_filled_and_lowest_empty_level_from_the_upper_vacuum_eV": {"r²SCAN+rVV10": [-6.01, -5.29], "HSE06+rVV10": [-6.29, -5.13]}, "about": "This is the lowest form that was found from starts near the plain cut. One whose atoms have hopped to other sites could be lower.", "largest_move_as_the_opening_relaxed_A": 0.32}, "free_atom_moment_muB": {"r²SCAN+rVV10": 6.0, "HSE06+rVV10": 6.0, "rev-vdW-DF2": 6.0, "RPBE": 6.0}, "outcome": "In r²SCAN+rVV10 the cell's moment is 4 μB at the upper landing and 2 at the top, so the barrier assumes that the spin changes freely on the way.", "energies": {"barrier_from_above_eV": {"r²SCAN+rVV10": 1.97, "HSE06+rVV10": 2.43, "rev-vdW-DF2": 1.48, "RPBE": 1.8}, "binding_energy_eV": {"r²SCAN+rVV10": 3.07, "HSE06+rVV10": 3.19, "rev-vdW-DF2": 3.05, "RPBE": 2.46}, "top_over_the_free_atom_eV": {"r²SCAN+rVV10": -1.1, "HSE06+rVV10": -0.76, "rev-vdW-DF2": -1.57, "RPBE": -0.66}, "deepest_minimum_over_the_solid_metal_eV": {"r²SCAN+rVV10": 0.68}, "top_over_the_solid_metal_eV": {"r²SCAN+rVV10": 2.65}, "deepest_minimum_over_an_adatom_on_the_perfect_sheet_eV": {"r²SCAN+rVV10": -1.7, "HSE06+rVV10": -1.98, "rev-vdW-DF2": -1.67, "RPBE": -1.63}, "top_over_an_adatom_on_the_perfect_sheet_eV": {"r²SCAN+rVV10": 0.28, "HSE06+rVV10": 0.45, "rev-vdW-DF2": -0.19, "RPBE": 0.17}}, "agreement": {"barrier_from_above": "The 4 functionals span 0.95 eV (48% of r²SCAN+rVV10's value), and agree on the sign.", "binding_energy": "The 4 functionals span 0.73 eV (24% of r²SCAN+rVV10's value), and agree on the sign.", "top_over_the_free_atom": "The 4 functionals span 0.91 eV (83% of r²SCAN+rVV10's value), and agree on the sign."}, "rates": {"about": "log₁₀ of the passages a second of an atom at the upper landing, by Arrhenius's law with an assumed, and not calculated, attempt frequency of 10¹³ per second. It leaves out getting away on the far side, and the atom's leaving by easier ways.", "at_100_C": {"r²SCAN+rVV10": -13.6, "HSE06+rVV10": -19.8, "rev-vdW-DF2": -7.0, "RPBE": -11.3, "spread_in_decades": 12.8}, "at_400_C": {"r²SCAN+rVV10": -1.7, "HSE06+rVV10": -5.2, "rev-vdW-DF2": 1.9, "RPBE": -0.5, "spread_in_decades": 7.1}}, "landing_from_above": {"height_A": 2.07, "nearest_neighbours_A": {"S": [2.55], "Mo": [2.65, 2.79, 2.87]}, "guest_hirshfeld_moment_muB": 4.1, "guest_bader_charge_e": 0.76, "largest_move_of_a_sheet_atom_A": 0.28, "cell_moment_muB": {"r²SCAN+rVV10": 4.0, "HSE06+rVV10": 4.0, "rev-vdW-DF2": 4.0, "RPBE": 4.0}, "highest_filled_and_lowest_empty_level_from_the_upper_vacuum_eV": {"r²SCAN+rVV10": [-5.65, -4.87], "HSE06+rVV10": [-5.91, -4.73]}}, "top_of_the_path": {"height_A": -0.34, "nearest_neighbours_A": {"Mo": [2.28, 2.38, 2.48, 2.77], "S": [2.37, 2.4, 2.4]}, "guest_hirshfeld_moment_muB": 2.09, "guest_bader_charge_e": 0.74, "sheet_bonds_opened": ["Mo–S from 2.53 to 3.49 Å"], "sheet_bonds_made": ["Mo–S from 3.59 to 2.43 Å"], "largest_move_of_a_sheet_atom_A": 1.04, "cell_moment_muB": {"r²SCAN+rVV10": 2.0, "HSE06+rVV10": 2.0, "rev-vdW-DF2": 2.0, "RPBE": 2.0}, "highest_filled_and_lowest_empty_level_from_the_upper_vacuum_eV": {"r²SCAN+rVV10": [-5.62, -5.25], "HSE06+rVV10": [-6.05, -5.2]}, "energy_of_bending_the_sheet_alone_eV": 2.63}, "path": {"about": "From above to below, in r²SCAN+rVV10, without the finer mesh. Energies count from the landing from above, and the images' include the smearing's entropy.", "steps": [{"minimum_eV": 0.0, "height_A": 2.07, "nearest_neighbours_A": {"S": [2.55], "Mo": [2.65, 2.79, 2.87]}}, {"hop": "climbed", "top_eV": 0.65, "images_height_A": [2.07, 2.07, 1.88, 1.68, 1.56], "images_eV": [0.0, 0.29, 0.57, 0.65, 0.58], "images_cell_moment_muB": [4.0, 4.0, 2.0, 2.0, 0.0]}, {"minimum_eV": 0.58, "height_A": 1.56, "nearest_neighbours_A": {"Mo": [1.98, 2.83, 2.83], "S": [2.28, 2.35]}}, {"hop": "climbed", "top_eV": 1.06, "images_height_A": [1.56, 1.67, 1.44, 0.87, 0.41], "images_eV": [0.58, 0.59, 0.87, 1.06, 0.75], "images_cell_moment_muB": [0.0, 2.0, 2.0, 2.0, 2.0]}, {"minimum_eV": 0.75, "height_A": 0.41, "nearest_neighbours_A": {"S": [2.25, 2.33], "Mo": [2.31, 2.65, 2.79, 2.87]}}, {"hop": "climbed", "top_eV": 1.96, "images_height_A": [0.41, 0.48, 0.28, -0.02, -0.34, -0.71, -1.18, -1.67, -1.99], "images_eV": [0.75, 1.1, 1.76, 1.94, 1.96, 1.71, 0.94, 0.33, 0.11], "images_cell_moment_muB": [2.0, 2.0, 2.0, 2.0, 2.0, 2.0, 2.0, 4.0, 4.0]}, {"minimum_eV": 0.11, "height_A": -1.99, "nearest_neighbours_A": {"S": [2.37, 2.44, 2.49], "Mo": [2.72, 2.73, 3.01]}}, {"hop": "climbed", "top_eV": 0.46, "images_height_A": [-1.99, -2.02, -2.05, -2.08, -2.08, -2.07], "images_eV": [0.11, 0.29, 0.46, 0.3, 0.06, 0.0], "images_cell_moment_muB": [4.0, 2.0, 4.0, 4.0, 4.0, 4.0]}, {"minimum_eV": 0.0, "height_A": -2.07, "nearest_neighbours_A": {"S": [2.55], "Mo": [2.65, 2.79, 2.87]}}], "crosses_this_far_from_the_axis_A": 1.9, "higher_paths_tops_eV": [2.02, 2.02]}, "structures": {"about": "Cartesian positions in Å, from r²SCAN+rVV10, of the guest and of 24 of the sheet's atoms about its way.", "cell": [[14.276, 8.242, 0.0], [-14.276, 8.242, 0.0], [0.0, 0.0, 17.0]], "empty": ["Mo 2.15 -0.56 0.00", "S 3.81 -1.35 1.55", "S 3.81 -1.35 -1.55", "S -3.83 1.38 1.56", "S -3.83 1.38 -1.55", "Mo -0.66 -0.38 0.00", "Mo -2.22 2.19 0.00", "S -2.34 4.01 1.55", "S -2.34 4.01 -1.55", "Mo 0.59 2.14 0.00", "S 2.14 1.23 1.56", "S 2.14 1.23 -1.56", "Mo -0.80 4.97 0.00", "S 0.73 3.98 1.55", "S 0.73 3.98 -1.55", "Mo -2.27 -3.11 0.00", "S -0.71 -4.01 1.56", "S -0.72 -4.01 -1.55", "Mo 0.79 -3.02 0.00", "S -5.47 -1.34 1.54", "S -5.46 -1.34 -1.54", "Mo -3.82 -0.41 0.00", "S -2.11 -1.22 1.58", "S -2.11 -1.22 -1.58"], "landing_from_above": ["Cr -0.78 0.89 2.04", "Mo 2.16 -0.56 0.03", "S 3.82 -1.36 1.58", "S 3.81 -1.34 -1.52", "S -3.78 1.38 1.54", "S -3.83 1.39 -1.57", "Mo -0.56 -0.60 -0.15", "Mo -2.21 2.26 -0.03", "S -2.34 4.05 1.54", "S -2.34 4.07 -1.57", "Mo 0.60 2.22 0.00", "S 2.11 1.25 1.60", "S 2.14 1.23 -1.53", "Mo -0.79 5.01 -0.01", "S 0.73 4.03 1.56", "S 0.74 4.02 -1.55", "Mo -2.30 -3.15 -0.03", "S -0.72 -4.03 1.53", "S -0.73 -4.04 -1.58", "Mo 0.78 -3.05 -0.04", "S -5.45 -1.34 1.54", "S -5.48 -1.35 -1.54", "Mo -3.83 -0.42 -0.02", "S -2.07 -1.24 1.51", "S -2.21 -1.30 -1.63"], "top_of_the_path": ["Cr -1.81 0.56 -0.48", "Mo 2.33 -0.62 0.11", "S 3.93 -1.42 1.67", "S 3.89 -1.34 -1.49", "S -3.85 1.36 1.48", "S -3.76 1.43 -1.58", "Mo -0.02 -1.01 -0.53", "Mo -2.37 2.69 0.07", "S -2.38 4.31 1.74", "S -2.41 4.32 -1.57", "Mo 0.36 2.22 0.02", "S 2.10 1.29 1.49", "S 1.30 0.69 -1.68", "Mo -0.81 5.09 0.05", "S 0.70 4.00 1.59", "S 0.68 3.97 -1.50", "Mo -2.25 -3.16 -0.13", "S -0.73 -4.04 1.51", "S -0.69 -4.13 -1.63", "Mo 0.88 -3.26 -0.04", "S -5.49 -1.38 1.55", "S -5.58 -1.37 -1.63", "Mo -3.99 -0.54 -0.10", "S -1.90 -1.12 1.19", "S -2.26 -1.37 -1.84"]}, "run_times": ["relaxation with r²SCAN+rVV10 in our DFT code (3 atoms): 6 s on 8 vCPUs (AMD EPYC).", "starting structures, relaxed by the learned potential PET-MAD-S 1.6 (77 atoms): 58 s on 4 vCPUs (AMD EPYC).", "r²SCAN+rVV10 relaxations in our DFT code, with searches for lower electronic states, 31 runs (77 to 78 atoms): 103 to 1,257 s each on 16 vCPUs (AMD EPYC, Intel Xeon).", "a search for resting places and paths, by the learned potential PET-MAD-S 1.6 (78 atoms): 2,739 s on 8 vCPUs (AMD EPYC).", "r²SCAN+rVV10 climbing elastic band in our DFT code, with a search for lower electronic states at its top, 6 runs (78 atoms): 843 to 7,952 s each on 16 vCPUs (AMD EPYC, Intel Xeon).", "single points in our DFT code, with searches for lower electronic states, by r²SCAN+rVV10, rev-vdW-DF2, RPBE, 5 runs (1 to 78 atoms): 35 to 2,330 s each on 16 vCPUs (AMD EPYC, Intel Xeon, Intel Xeon 6975P-C).", "HSE06+rVV10 single point in our DFT code, started from r²SCAN+rVV10's, with searches for lower electronic states, 2 runs (78 atoms): 1,149 to 2,897 s each on 16 vCPUs (Intel Xeon).", "single points in our DFT code, with searches for lower electronic states, by r²SCAN+rVV10 (77 atoms): 188 s on 16 vCPUs (AMD EPYC).", "HSE06+rVV10 single point in our DFT code, started from r²SCAN+rVV10's, with searches for lower electronic states, 2 runs (1 to 77 atoms): 17 to 39 s each on one H200.", "r²SCAN+rVV10 relaxation of the solid metal in our DFT code (2 atoms): 10 s on 8 vCPUs (AMD EPYC)."]}